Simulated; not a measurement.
{"property": "core-level binding energies and their shifts (XPS)", "surface": "bare Rh(111)", "species": "TaF5 (tantalum pentafluoride), adsorbed whole. Its Ta is bonded to 1 Rh of the surface; 2 of its F are each bonded to 1 Rh of the surface.", "structure_from": "r²SCAN+rVV10 in our DFT code relaxed it, after a search with a learned potential. It's the lowest structure found in which the adsorbate stays whole, and its reactions, which may lead lower, weren't searched for. In that functional it lies at -1.17 eV from the clean slab and the free adsorbate.", "series": ["Core levels after adsorption of compounds of Ta on bare Rh(111), changing the ligands", "Core levels after adsorption of TaF5 on the close-packed faces of bare metals, changing the metal"], "slab": "The slab was cut from the bulk crystal, with 4 atomic layers. The lowest 2 are held at the bulk's places. Here its cell has 64 Rh, Ta and 5 F in all, on 0.99 nm², which makes 1.01 of the added species per nm².", "definition": "A binding energy is the energy that takes one electron out of that atom's core shell, with the other electrons relaxed and the nuclei held, as in the main line of an X-ray photoelectron spectrum (XPS). It counts from the Fermi level. For a shift from a gas, the clean face's work function is added. A shift is this line less the other, so that a positive one is a higher binding energy. Its initial-state part is the change in the depth of the shell's Kohn–Sham level without a hole, and its final-state part is the rest, which is negative where the hole is better screened. Satellites, multiplets and vibrations are left out.", "method": "Plane-wave PAW DFT in VASP 6.6.1, in r²SCAN, RPBE and PBEsol, all on that one structure, with a cutoff of 450 eV, real-space projectors, Gaussian smearing of 0.15 eV, a Γ-centred 3×3 mesh, and the Coulomb kernel cut off across the vacuum. The PAW files are Rh, Ta_pv and F. Each energy is the difference of two self-consistent total energies, with and without the hole (ΔSCF). The hole is spherical and has no spin, and the rest of the core is frozen. The runs have no spin. The electron goes to the Fermi level. Our own classical correction, for a charge and its mirror image with the calculated dipole, takes out the repulsion of the hole's periodic images. Charges are Bader's, from critic2, and count the hole's own. They're only a rough guide to a shift, since a hole makes its atom's basin swell, and the border between two atoms of one element moves easily. So a species' gain of Bader electrons overstates what the hole draws from the slab, most of all where its atom is bonded to the surface. A bond here is a distance within about 0.4 Å of the sum of two covalent radii.", "scale": "The calculation gives only differences, so each functional is made to match one measured line of each element, which no shift depends on: Ta 4f7/2 at 21.6 eV from the Fermi level in tantalum (as given by the X-Ray Data Booklet); F 1s at 694.31 eV in HF gas (as given by Beach, 1985); Rh 3d5/2 at 307.2 eV from the Fermi level in rhodium (as given by the X-Ray Data Booklet).", "known_errors": "Our lab check was on faces of metals, clean and with atoms or small molecules. r²SCAN missed 19 measured shifts of the substrate's own top atoms by 0.07 eV on average, or 20% of their mean size (RPBE by 0.06 eV and PBEsol by 0.06 eV), and by 0.1 at most, and had the right sign in 15 of the 15 of 0.2 eV or more. It missed 34 binding energies by 0.20 eV on average, or 0.05% (RPBE by 0.26 eV and PBEsol by 0.27 eV), and by 0.7 at most. In a change of those from one species or surface to another it missed by 0.29 eV, or 23% of the changes' mean size. That met our own marks. It had no case like this one, with such a species on this sort of substrate, so these values' errors may be larger. A transition metal's own line in a compound is less sure: r²SCAN missed 6 measured shifts of Ti, Cr, Fe and Co between gases by 0.45 eV on average, or 18% (HSE06 by 0.30 eV). The scale of Ta is set in a metallic crystal, and carries over to other materials less well. On such scales r²SCAN's binding energies of gases were off from measurements by -0.1 to +0.1 eV for Sn, -1.2 to -0.3 eV for Ti, -1.1 to -0.3 eV for Cr, +0.3 to +0.4 eV for Fe and +0.2 to +0.9 eV for Co (at most 0.3%), and no other element was tested. A distance between such a line and another element's has that error too, and shifts between like compounds should be surer. On the molecules by which we chose the PAW files, r²SCAN's shifts differed on average from those of all-electron PySCF, whose whole core relaxes, by 0.19 eV for Ta (6%; 3 molecules; 0.07 eV in the final-state part alone) and 0.03 eV for F (3%; 8 molecules; 0.01 eV in the final-state part alone). No all-electron calculation has tested the frozen core of Rh. In tests on Al, Cu or Ru, a line moved by 0.02 eV on average and 0.07 at most with the holes twice as far apart, at the same coverage (6 holes, in PBEsol); by 0.01 eV on average and 0.02 at most with a finer k-mesh (6 holes, in PBEsol); by 0.04 eV on average and 0.14 at most with a cutoff of 600 eV and exact projectors (6 holes, in r²SCAN). At the top of a tall species the holes' distance moved one by 0.11 eV. No thicker slab of a metal was tested. No shift of a surface species from a free molecule was checked against measurements, and such a one also has the error of the face's vacuum level. The lines are for this coverage, and include the field of the species in the other cells. In three PBEsol tests outside metals, a quarter of the coverage moved a line by 0.14 to 0.37 eV, or 14 to 27% of the species' change to the vacuum level. A line also depends on its structure: bonds 0.02 Å shorter moved one molecule's Hf 4f by 0.22 eV.", "substrate": {"about": "Its own lines are of a hole in a supercell of 64 atoms of the bulk crystal, at the slab's calculated lattice. The scales' crystals have lattices of their own, so even a pure metal's line can differ a little from the one that sets its scale.", "binding_energy_eV": {"Rh 3d5/2": {"r²SCAN": 307.22, "RPBE": 307.22, "PBEsol": 307.22}}, "clean_face's_work_function_eV": {"r²SCAN": 5.14, "RPBE": 4.97, "PBEsol": 5.29}, "work_function_with_the_species_in_r²SCAN_eV": 6.02}, "lines": [{"line": "Ta 4f7/2", "atom": "Ta1", "which_is": "Ta in TaF5, bonded to 5 F, and to Rh of the surface", "atoms_like_it_with_itself": 1, "bond_lengths_ang": {"F": [1.87, 1.87, 1.87, 1.99, 1.99], "surface Rh": [2.65]}, "height_over_the_clean_face's_outermost_heavy_atom_ang": 2.6, "binding_energy_eV": {"r²SCAN": 26.09, "RPBE": 25.74, "PBEsol": 25.6}, "shifts": [{"from": "free TaF5's Ta bonded to 5 F", "eV": {"r²SCAN": -4.75, "RPBE": -4.63, "PBEsol": -4.44}, "initial-state_part_in_r²SCAN_eV": -1.0, "final-state_part_in_r²SCAN_eV": -3.75}], "in_r²SCAN": {"bader_charge_without_and_with_the_hole_e": [2.93, 2.62], "species'_gain_of_bader_electrons_with_the_hole": 1.01, "correction_for_the_hole's_images_already_included_eV": 0.0}}, {"line": "F 1s", "atom": "F2", "which_is": "F in TaF5, bonded to Ta, and to Rh of the surface", "atoms_like_it_with_itself": 2, "bond_lengths_ang": {"Ta": [1.99], "surface Rh": [2.2]}, "height_over_the_clean_face's_outermost_heavy_atom_ang": 2.2, "binding_energy_eV": {"r²SCAN": 684.09, "RPBE": 684.01, "PBEsol": 684.06}, "shifts": [{"from": "free TaF5's F bonded to Ta (the mean of 5 such atoms, at 693.10 eV in r²SCAN, which lie from 692.56 to 693.46)", "eV": {"r²SCAN": -3.88, "RPBE": -3.9, "PBEsol": -3.73}, "initial-state_part_in_r²SCAN_eV": -0.89, "final-state_part_in_r²SCAN_eV": -2.99}], "in_r²SCAN": {"bader_charge_without_and_with_the_hole_e": [-0.69, -0.03], "species'_gain_of_bader_electrons_with_the_hole": 0.47, "correction_for_the_hole's_images_already_included_eV": -0.03}}, {"line": "F 1s", "atom": "F3", "which_is": "F in TaF5, bonded to Ta", "atoms_like_it_with_itself": 3, "bond_lengths_ang": {"Ta": [1.87]}, "height_over_the_clean_face's_outermost_heavy_atom_ang": 2.9, "binding_energy_eV": {"r²SCAN": 684.38, "RPBE": 684.34, "PBEsol": 684.33}, "shifts": [{"from": "free TaF5's F bonded to Ta (the mean of 5 such atoms, at 693.10 eV in r²SCAN, which lie from 692.56 to 693.46)", "eV": {"r²SCAN": -3.58, "RPBE": -3.57, "PBEsol": -3.47}, "initial-state_part_in_r²SCAN_eV": -0.96, "final-state_part_in_r²SCAN_eV": -2.62}], "in_r²SCAN": {"bader_charge_without_and_with_the_hole_e": [-0.65, 0.02], "species'_gain_of_bader_electrons_with_the_hole": 0.53, "range_of_the_like_atoms'_initial-state_shifts_from_this_one_eV": [-0.29, 0.01], "correction_for_the_hole's_images_already_included_eV": -0.06}}, {"line": "Rh 3d5/2", "atom": "Rh4", "which_is": "surface Rh bonded to 9 Rh, and to Ta of the species", "atoms_like_it_with_itself": 1, "bond_lengths_ang": {"Rh": "2.66 to 2.71", "species Ta": [2.65]}, "height_over_the_clean_face's_outermost_heavy_atom_ang": 0.0, "binding_energy_eV": {"r²SCAN": 306.85, "RPBE": 306.82, "PBEsol": 306.8}, "shifts": [{"from": "the substrate's own line", "eV": {"r²SCAN": -0.37, "RPBE": -0.4, "PBEsol": -0.42}, "initial-state_part_in_r²SCAN_eV": -0.63, "final-state_part_in_r²SCAN_eV": 0.26}], "in_r²SCAN": {"bader_charge_without_and_with_the_hole_e": [-0.37, -0.44], "correction_for_the_hole's_images_already_included_eV": 0.0}}, {"line": "Rh 3d5/2", "atom": "Rh5", "which_is": "surface Rh bonded to 9 Rh, and to F of the species", "atoms_like_it_with_itself": 2, "bond_lengths_ang": {"Rh": "2.65 to 2.73", "species F": [2.19]}, "height_over_the_clean_face's_outermost_heavy_atom_ang": 0.0, "binding_energy_eV": {"r²SCAN": 306.98, "RPBE": 306.95, "PBEsol": 306.96}, "shifts": [{"from": "the substrate's own line", "eV": {"r²SCAN": -0.24, "RPBE": -0.27, "PBEsol": -0.25}, "initial-state_part_in_r²SCAN_eV": -0.27, "final-state_part_in_r²SCAN_eV": 0.03}], "in_r²SCAN": {"bader_charge_without_and_with_the_hole_e": [0.13, 0.0], "correction_for_the_hole's_images_already_included_eV": 0.0}}], "agreement_of_the_functionals": {"shifts_whose_sign_they_agree_on": 5, "shifts_whose_sign_they_disagree_on": 0, "their_mean_span": "0.13 eV, or 5% of the shifts' mean size"}, "clean_face's_top_atoms'_binding_energies_in_r²SCAN_eV": ["Rh bonded to 9 Rh, 0.0 Å deep: 306.79", "Rh bonded to 12 Rh, 2.2 Å deep: 307.41"], "structure": {"about": "In Å, with z along the outward normal. The atoms with lines are numbered, and the rest of the species and the slab's nearest atoms follow.", "cell_ang": [[10.714, 0.0, 0.0], [-5.357, 9.279, 0.0], [0.0, 0.0, 21.0]], "atoms": ["Ta1 0.00 0.00 0.00", "F2 0.56 1.87 -0.39", "F3 -1.75 0.58 0.33", "Rh4 -0.56 -0.31 -2.57", "Rh5 2.15 -0.32 -2.57", "F -0.32 -1.81 0.33", "F 0.55 0.33 1.75", "F 1.91 -0.40 -0.39", "Rh 0.78 2.04 -2.57", "Rh 3.45 0.46 -4.75", "Rh -3.23 -0.31 -2.61", "Rh 2.12 -1.85 -4.76", "Rh 0.78 0.46 -4.75", "Rh 4.82 -0.31 -2.62", "Rh -1.89 -2.62 -2.61", "Rh 3.47 -2.64 -2.62", "Rh -1.89 0.46 -4.78", "Rh -1.92 2.01 -2.62", "Rh 0.78 -2.64 -2.62", "Rh -0.55 -1.86 -4.78", "Rh 3.48 2.02 -2.62", "Rh 4.79 -4.93 -2.62"]}, "run_times": ["the ground state of a slab in VASP, in PBEsol and then RPBE and then r²SCAN (70 atoms): 2,785 s on 16 vCPUs (AMD EPYC).", "a core hole of a slab in VASP, in PBEsol and then RPBE and then r²SCAN, 5 runs (70 atoms): 1,974 to 4,140 s each on 16 vCPUs (AMD EPYC, Intel Xeon)."]}